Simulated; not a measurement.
{"formula": "C4H10CaN8O6", "space_group": "P-1", "property": "electric field gradients and quadrupole couplings", "method": {"name": "r²SCAN+rVV10", "program": "dft", "known_error": "In our tests on 74 crystals, 83 quadrupole couplings of various elements lay typically 10% from the measured ones, and within 25% four times in five, though small ones can be far off."}, "notes": ["The gradients are for atoms at rest. Vzz is the tensor's principal value of largest size. A coupling is the size of eQVzz/h, for the isotope's tabulated quadrupole moment Q (Stone, IAEA, INDC(NDS)-0833, 2021). A site's number counts its element's sites in the structure's order.", "Our tests had no ²H, and no ¹⁴N in a molecule. Where water or a CH₃, NH₃ or NH₄ group turns, a measured coupling is an average, and can be far smaller.", "The remaining notes are on the crystal's structure and ground state.", "The gap in r²SCAN+rVV10 is typically 20 to 30% too narrow, by our tests."], "caution": "Some of these results are doubtful; see the notes after them.", "values": {"sites": {"Ca": {"Vzz_1e21_V_per_m2": 2.12, "asymmetry": 0.93, "isotope": "43Ca", "quadrupole_coupling_size_MHz": 2.09, "highest_NQR_line_MHz": 0.406}, "C1": {"Vzz_1e21_V_per_m2": -2.3, "asymmetry": 0.57}, "C2": {"Vzz_1e21_V_per_m2": -2.16, "asymmetry": 0.08}, "C3": {"Vzz_1e21_V_per_m2": -2.37, "asymmetry": 0.56}, "C4": {"Vzz_1e21_V_per_m2": -2.11, "asymmetry": 0.28}, "O1": {"Vzz_1e21_V_per_m2": -13.7, "asymmetry": 0.74, "isotope": "17O", "quadrupole_coupling_size_MHz": 8.47, "highest_NQR_line_MHz": 2.34}, "O2": {"Vzz_1e21_V_per_m2": -12.1, "asymmetry": 0.87, "isotope": "17O", "quadrupole_coupling_size_MHz": 7.49, "highest_NQR_line_MHz": 2.02}, "O3": {"Vzz_1e21_V_per_m2": 12.5, "asymmetry": 0.73, "isotope": "17O", "quadrupole_coupling_size_MHz": 7.75, "highest_NQR_line_MHz": 2.14}, "O4": {"Vzz_1e21_V_per_m2": 12.7, "asymmetry": 0.69, "isotope": "17O", "quadrupole_coupling_size_MHz": 7.87, "highest_NQR_line_MHz": 2.19}, "O5": {"Vzz_1e21_V_per_m2": -13.5, "asymmetry": 0.84, "isotope": "17O", "quadrupole_coupling_size_MHz": 8.35, "highest_NQR_line_MHz": 2.27}, "O6": {"Vzz_1e21_V_per_m2": -12.2, "asymmetry": 0.88, "isotope": "17O", "quadrupole_coupling_size_MHz": 7.58, "highest_NQR_line_MHz": 2.04}, "N1": {"Vzz_1e21_V_per_m2": 8.32, "asymmetry": 0.39, "Vzz_axis": "at 50° to its shortest bond (to C)", "isotope": "14N", "quadrupole_coupling_size_MHz": 4.11, "highest_NQR_line_MHz": 3.49}, "N2": {"Vzz_1e21_V_per_m2": -8.44, "asymmetry": 0.43, "Vzz_axis": "at 40° to its shortest bond (to C)", "isotope": "14N", "quadrupole_coupling_size_MHz": 4.17, "highest_NQR_line_MHz": 3.58}, "N3": {"Vzz_1e21_V_per_m2": -7.42, "asymmetry": 0.79, "Vzz_axis": "at 89° to its shortest bond (to N)", "isotope": "14N", "quadrupole_coupling_size_MHz": 3.67, "highest_NQR_line_MHz": 3.47}, "N4": {"Vzz_1e21_V_per_m2": -9.61, "asymmetry": 0.46, "Vzz_axis": "at 45° to its shortest bond (to N)", "isotope": "14N", "quadrupole_coupling_size_MHz": 4.75, "highest_NQR_line_MHz": 4.11}, "N5": {"Vzz_1e21_V_per_m2": -9.48, "asymmetry": 0.43, "Vzz_axis": "at 44° to its shortest bond (to N)", "isotope": "14N", "quadrupole_coupling_size_MHz": 4.68, "highest_NQR_line_MHz": 4.01}, "N6": {"Vzz_1e21_V_per_m2": -8.61, "asymmetry": 0.45, "Vzz_axis": "at 40° to its shortest bond (to C)", "isotope": "14N", "quadrupole_coupling_size_MHz": 4.26, "highest_NQR_line_MHz": 3.67}, "N7": {"Vzz_1e21_V_per_m2": 8.04, "asymmetry": 0.4, "Vzz_axis": "at 50° to its shortest bond (to C)", "isotope": "14N", "quadrupole_coupling_size_MHz": 3.97, "highest_NQR_line_MHz": 3.38}, "N8": {"Vzz_1e21_V_per_m2": -7.39, "asymmetry": 0.76, "Vzz_axis": "at 90° to its shortest bond (to N)", "isotope": "14N", "quadrupole_coupling_size_MHz": 3.65, "highest_NQR_line_MHz": 3.43}, "H1": {"Vzz_1e21_V_per_m2": 2.84, "asymmetry": 0.11, "isotope": "2H", "quadrupole_coupling_size_MHz": 0.196, "highest_NQR_line_MHz": 0.153}, "H2": {"Vzz_1e21_V_per_m2": 3.63, "asymmetry": 0.14, "isotope": "2H", "quadrupole_coupling_size_MHz": 0.251, "highest_NQR_line_MHz": 0.197}, "H3": {"Vzz_1e21_V_per_m2": 3.61, "asymmetry": 0.14, "isotope": "2H", "quadrupole_coupling_size_MHz": 0.249, "highest_NQR_line_MHz": 0.196}, "H4": {"Vzz_1e21_V_per_m2": 3.18, "asymmetry": 0.11, "isotope": "2H", "quadrupole_coupling_size_MHz": 0.22, "highest_NQR_line_MHz": 0.171}, "H5": {"Vzz_1e21_V_per_m2": 3.32, "asymmetry": 0.11, "isotope": "2H", "quadrupole_coupling_size_MHz": 0.23, "highest_NQR_line_MHz": 0.179}, "H6": {"Vzz_1e21_V_per_m2": 3.63, "asymmetry": 0.13, "isotope": "2H", "quadrupole_coupling_size_MHz": 0.251, "highest_NQR_line_MHz": 0.196}, "H7": {"Vzz_1e21_V_per_m2": 2.84, "asymmetry": 0.1, "isotope": "2H", "quadrupole_coupling_size_MHz": 0.196, "highest_NQR_line_MHz": 0.152}, "H8": {"Vzz_1e21_V_per_m2": 3.4, "asymmetry": 0.12, "isotope": "2H", "quadrupole_coupling_size_MHz": 0.235, "highest_NQR_line_MHz": 0.183}, "H9": {"Vzz_1e21_V_per_m2": 3.38, "asymmetry": 0.1, "isotope": "2H", "quadrupole_coupling_size_MHz": 0.233, "highest_NQR_line_MHz": 0.181}, "H10": {"Vzz_1e21_V_per_m2": 3.63, "asymmetry": 0.11, "isotope": "2H", "quadrupole_coupling_size_MHz": 0.251, "highest_NQR_line_MHz": 0.195}}}, "structure": {"cell": {"a": 7.362, "b": 7.496, "c": 10.964, "alpha": 76.17, "beta": 88.31, "gamma": 62.94}, "sites": [["Ca", "2i", 0.2003, 0.2352, 0.4563], ["C", "2i", 0.0126, 0.6848, 0.0583], ["C", "2i", 0.1128, 0.261, 0.7578], ["C", "2i", 0.4119, 0.3981, 0.9189], ["C", "2i", 0.4233, 0.6656, 0.2517], ["O", "2i", 0.0035, 0.1214, 0.3504], ["O", "2i", 0.165, 0.5554, 0.5082], ["O", "2i", 0.223, 0.1681, 0.6816], ["O", "2i", 0.2924, 0.7569, 0.3205], ["O", "2i", 0.3807, 0.1319, 0.2775], ["O", "2i", 0.4273, 0.8445, 0.5144], ["N", "2i", 0.0437, 0.5479, 0.262], ["N", "2i", 0.1185, 0.5194, 0.1471], ["N", "2i", 0.1359, 0.1708, 0.8892], ["N", "2i", 0.269, 0.9346, 0.0614], ["N", "2i", 0.288, 0.9805, 0.9457], ["N", "2i", 0.3126, 0.5562, 0.8242], ["N", "2i", 0.4129, 0.5198, 0.7166], ["N", "2i", 0.4207, 0.7477, 0.1222], ["H", "2i", 0.0335, 0.7077, 0.959], ["H", "2i", 0.0896, 0.7784, 0.7227], ["H", "2i", 0.0995, 0.0061, 0.3178], ["H", "2i", 0.2088, 0.6274, 0.4352], ["H", "2i", 0.2478, 0.5428, 0.5816], ["H", "2i", 0.3221, 0.2529, 0.2057], ["H", "2i", 0.3719, 0.3803, 0.0149], ["H", "2i", 0.4054, 0.7543, 0.588], ["H", "2i", 0.3912, 0.8084, 0.4415], ["H", "2i", 0.4734, 0.9496, 0.7286]], "relaxed_in": "r²SCAN+rVV10", "starting_structure": "a measured one from the Crystallography Open Database"}, "ground_state": {"method": "r²SCAN+rVV10", "program": "dft", "energy_above_hull_meV_per_atom": 247, "magnetic_order": "none"}, "notes_on_the_results": {"notes": ["By Löwdin's projections, N4's p orbital along the axis of Vzz holds 1.46 electrons, and the two across it 1.05 each on average; N5's p orbital along the axis of Vzz holds 1.46 electrons, and the two across it 1.05 each on average; N6's p orbital along the axis of Vzz holds 1.52 electrons, and the two across it 1.12 each on average. These counts move charge from anions to cations, so they compare only between sites with like neighbours, and to about 0.03 electron. In our tests such counts followed large changes of a gradient, but not always those of about 10%.", "Where the asymmetry is near 1, Vzz's sign and axis say little."]}, "run_times": {"this_property": ["r²SCAN+rVV10 single point with electric field gradients (58 atoms, 75 k-points): 29 s on 16 vCPUs (AMD EPYC).", "r²SCAN+rVV10 single point (58 atoms, 75 k-points): 38 s on 16 vCPUs (AMD EPYC).", "Together these used 18 vCPU-minutes."]}}